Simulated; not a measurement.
{"formula": "RhBi3Te", "space_group": "P2_1/m", "property": "band gap", "method": {"name": "HSE06, without phonons or spin–orbit coupling", "program": "dft", "known_error": "In our tests HSE06 closed several narrow gaps, of up to 0.3 eV, and an optical one of 0.75 eV. A zero can also be false where the real crystal has a lower symmetry."}, "notes": ["The calculation keeps the crystal's symmetry, so it could miss a gap that needs orbitals or charges to order, or atoms to pair."], "values": {"band_gap_eV": 0.0, "band_gap_with_spin_orbit_eV": null}, "structure": {"cell": {"a": 8.153, "b": 4.321, "c": 8.916, "beta": 112.52}, "sites": [["Rh", "2e", 0.0328, 0.25, 0.4083], ["Bi", "2e", 0.1395, 0.25, 0.1516], ["Bi", "2e", 0.1665, 0.25, 0.761], ["Bi", "2e", 0.7321, 0.25, 0.4947], ["Te", "2e", 0.5861, 0.25, 0.824]], "relaxed_in": "r²SCAN+rVV10", "starting_structure": "a calculated one from the Alexandria database"}, "ground_state": {"method": "r²SCAN+rVV10", "program": "dft", "energy_above_hull_meV_per_atom": 105, "band_gap_eV": 0.0, "band_gap_with_spin_orbit_eV": 0.0, "magnetic_order": "none"}, "notes_on_the_results": {"notes": ["HSE06 with spin–orbit coupling wasn't run, since so plain a metal would have no gap with it either."]}, "run_times": {"this_property": ["HSE06 single point with band energies (10 atoms, 60 k-points, bands at 7 k-points): 41 s on 16 vCPUs (Intel Xeon).", "HSE06 single point (10 atoms, 60 k-points): 29 s on 16 vCPUs (Intel Xeon).", "Together these used 19 vCPU-minutes."]}}